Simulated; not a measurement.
{"formula": "Zn2SiO5", "space_group": "Imm2", "property": "core-level shift in X-ray photoemission", "of": {"line": "Si 2p", "reference": "silicon, in space group 227"}, "method": {"name": "r²SCAN without spin–orbit coupling, with a core electron taken out of one atom in a supercell of 64 atoms, and the valence electrons relaxed (ΔSCF). Our own script subtracts the reference crystal's result", "program": "VASP 6.6.1, with our DFT code and pydefect 0.10.1 for a charged supercell's images", "known_error": "In our tests on 16 lines of oxides with a gap, 11 shifts were 0.4 to 1.5 eV above the measured ones, by 1.1 on average, and the others, which were Ti's and those of the narrow-gap Bi₂O₂Se, were up to 0.8 below them."}, "notes": ["The hole leaves the supercell charged. The screening part includes a correction of +0.76 eV for its periodic images, with the electrons' permittivity of 2.7 to 2.9 that our DFT code gives in r²SCAN.", "Where Si is bonded to oxygen or fluorine, as here, its line is less sure than usual. In our tests on oxides, a second code's shifts differed from VASP's by 0.3 to 0.5 eV.", "Counted from the valence band's top, as the known error's measurements of such crystals are too, a shift tells as much of that top as of the atom's charge. Counted from the Fermi level, as most spectra are, the line would lie higher by up to that top's real distance from the conduction band. The top is r²SCAN's, whose error differs between kinds of state, so a small shift between two crystals with unlike tops may be the functional's.", "The reference is counted from its valence band's top, so the shift is higher than it would be from its Fermi level, by up to its gap. The reference's hole is corrected for its periodic images, and that is subtracted with it.", "A positive shift is a higher binding energy than the reference's. The initial-state part is from the level's depth in the ground state, and the screening part is positive where the hole is screened less well than in the reference. Satellites, vibrations and surfaces are left out.", "The level's depth is from the crystal's own cell, and the screening part from two runs of the supercell with the same settings, with the hole and without. There the hole's atom is a species of its own, and the others may have softer PAW files.", "The reference was calculated at its measured structure.", "The remaining notes are on the crystal's structure and ground state.", "The gap in r²SCAN is typically 20 to 30% too narrow, by our tests."], "values": {"binding_energy_from_the_valence_band_top_eV": 100.52, "binding_energy_shift_eV": 1.73, "initial_state_part_eV": -0.6, "screening_part_eV": 2.33, "counted_from": "the valence band's top", "reference_counted_from": "the valence band's top"}, "structure": {"cell": {"a": 7.685, "b": 11.145, "c": 5.067}, "sites": [["Zn", "8e", 0.2239, 0.1546, 0], ["Si", "4d", 0, 0.1375, 0.4896], ["O", "2a", 0, 0, 0.379], ["O", "2b", 0, 0.5, 0.3185], ["O", "4c", 0.3478, 0, 0.9862], ["O", "4d", 0, 0.1441, 0.8091], ["O", "8e", 0.1731, 0.1994, 0.3671]], "relaxed_in": "r²SCAN", "starting_structure": "a calculated one from the Alexandria database"}, "ground_state": {"method": "r²SCAN", "program": "our DFT code", "energy_above_hull_meV_per_atom": 116, "magnetic_order": "none"}, "run_times": {"this_property": ["Our DFT code, r²SCAN DFPT permittivity and Born charges with their ground state (16 atoms, 96 k-points, further k-points of its own for the field's response): 31 s on 16 vCPUs (Intel Xeon).", "pydefect, image-charge correction, 2 runs: 2 s each on 4 vCPUs (AMD EPYC).", "Our DFT code, r²SCAN DFPT permittivity and Born charges with their ground state (2 atoms, 9×9×9 k-mesh, further k-points of its own for the field's response): 3 s on 4 vCPUs (AMD EPYC).", "Its runs, timed or not, include those on its reference."]}}